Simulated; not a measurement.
{"formula": "Au2MnIn", "space_group": "P2/m", "property": "relaxed structure and formation energy", "method": {"name": "r²SCAN", "program": "dft", "known_error": "On magnetic metals in our tests, it missed measured formation enthalpies by 0.08 eV per atom and volumes by 2% on average. Its competing phases and elements may have used any of our builds. Put on one zero, their energies agreed within 0.13 meV per atom in nine of ten, but about one magnetic run in fifty ended in another state."}, "notes": ["A learned potential took the relaxation's first steps, and DFT finished it. No distortion of lower symmetry was looked for, except any that an order of spins or orbitals brings, so the crystal may be unstable against one.", "The values with spin–orbit coupling rest on a further run, with no atom moved and the spins started along c. All the others leave it out.", "The hull is built from a list of measured and predicted phases of these elements, in the same method. Most of those were relaxed by a learned potential and then loosely by DFT, which in a few left the potential's cell as it was.", "In our tests the cohesive energies of 22 transition metals missed by 0.4 eV per atom on average, and a compound carries its elements' errors in proportion.", "The states at the Fermi level are averaged over about 0.1 eV.", "r²SCAN can give a metal moments that are too large, or that the real one lacks, and can choose the wrong order."], "caution": "Some of these results are doubtful; see the notes after them.", "values": {"formation_energy_eV_per_atom": -0.248, "energy_above_hull_meV_per_atom": 73, "cohesive_energy_eV_per_atom": 3.37, "band_gap_eV": 0.0, "states_at_fermi_level_per_eV_per_atom": 0.31, "unenhanced_sommerfeld_coefficient_mJ_per_K2_per_mol_of_atoms": 0.74, "density_g_per_cm3": 12.81, "volume_Å3_per_atom": 18.27, "magnetic_order": "ferromagnetic", "kind_of_order_is_decided_in_this_method": false, "net_moment_μB_per_formula_unit": 4.34, "formation_energy_with_spin_orbit_eV_per_atom": -0.254, "band_gap_with_spin_orbit_eV": 0.0, "states_at_fermi_level_with_spin_orbit_per_eV_per_atom": 0.32, "dimensions_of_bonding": 3, "is_polar": false, "nearest_neighbours_Å": {"Au–Mn": 2.77, "Au–In": 2.92}, "neighbours": {"Au": "4 Mn (2 at 2.77 and 2 at 2.79 Å), 4 In (2 at 2.92 and 2 at 3.04 Å) and 5 Au (1 at 2.94, 2 at 3.31 and 2 at 3.35 Å)", "Mn": "8 Au (4 at 2.77 and 4 at 2.79 Å), 2 In at 3.30 Å and 4 Mn (2 at 3.31 and 2 at 3.35 Å)", "In": "8 Au (4 at 2.92 and 4 at 3.04 Å), 2 Mn at 3.30 Å and 4 In (2 at 3.31 and 2 at 3.35 Å)"}, "lowest_mixture_of_other_formulas": [{"formula": "Mn2Au3", "space_group": "I4/mmm", "share_of_atoms": 0.625, "formation_energy_eV_per_atom": -0.326, "structure_is_from": "Alexandria"}, {"formula": "AuIn2", "space_group": "Fm-3m", "share_of_atoms": 0.375, "formation_energy_eV_per_atom": -0.312, "structure_is_from": "the Materials Project"}], "energy_above_that_mixture_meV_per_atom": 73}, "structure": {"cell": {"a": 3.307, "b": 3.353, "c": 6.593, "beta": 91.76}, "sites": [["Au", "2m", 0.482, 0, 0.7768], ["Mn", "1b", 0, 0.5, 0], ["In", "1f", 0, 0.5, 0.5]], "relaxed_in": "r²SCAN", "before_relaxation": {"source": "a calculated one from the Alexandria database", "space_group": "P2/m", "cell": {"a": 3.368, "b": 3.28, "c": 6.747, "beta": 90.87}, "sites": [["Au", "2m", 0.493, 0, 0.7789], ["Mn", "1b", 0, 0.5, 0], ["In", "1f", 0, 0.5, 0.5]]}}, "notes_on_the_results": {"notes": ["Another state ties with parallel spins, which are shown by convention.", "The formation energy is relative to fcc Au, antiferromagnetic δ-Mn (lower in r²SCAN than its usual form) and tetragonal In.", "Another structure of this formula, one built by analogy with a form of Au₂MnAl, in space group Fm-3m, lies 5 meV per atom below the crystal, which counts as a tie, and has nearly the same volume.", "The magnetic order is undecided, since the lowest states are too close to rank with confidence."]}, "run_times": {"relaxation_and_ground_state": ["The learned potential PET-OMat, first guess at the structure, which DFT may not use (4 atoms): 11 s on 4 vCPUs (AMD EPYC).", "r²SCAN single point, 3 runs (4 atoms, spin-polarised): from 9 s (120 k-points) to 21 s (576 k-points, light settings) on 4 vCPUs (Intel Xeon), summing to 48 s.", "r²SCAN single point, 10 runs (spin-polarised): from 9 s (8 atoms, 288 k-points, light settings) to 2.2 min (16 atoms, 768 k-points) on 16 vCPUs, summing to 4.9 min.", "r²SCAN relaxation, 6 runs (spin-polarised): from 29 s (8 atoms, 252 k-points, 9 steps) to 79 s (4 atoms, 2,800 k-points, 7 steps) on 16 vCPUs (Intel Xeon), summing to 5.6 min.", "r²SCAN single point with band energies (4 atoms, 3,072 k-points, bands at 767 k-points, spin-polarised): 35 s on 16 vCPUs (Intel Xeon).", "r²SCAN single point with density of states (4 atoms, 2,000 k-points, spin-polarised): 10 s on 16 vCPUs (AMD EPYC).", "r²SCAN+SOC single point with density of states (4 atoms, 2,000 k-points): 74 s on 16 vCPUs (Intel Xeon).", "Together these used 3.4 vCPU-hours."]}}